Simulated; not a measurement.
{"material": "amorphous Sb₁₂Te₇₅Se₁₃", "family": "selector and phase-change alloys", "design": {"base": "Te", "second": "Sb", "second_percent": 12, "third": "Se", "third_percent": 13, "fourth": null, "fourth_percent": 0}, "nominal_atomic_percent": {"Sb": 12.0, "Se": 13.0, "Te": 75.0}, "method": "One cell of this glass, which learned potentials quenched from the melt and DFT then relaxed. One cell's values scatter about the glass's. The melts were cooled under a load, which was chosen to bring six trial glasses near their measured densities. So fast a quench leaves more disorder than a real glass has, and the composition may really crystallise or unmix. VASP then calculated the cells in r²SCAN+rVV10 at one k-point, without spin. A cell counts as relaxed if no force is over 0.15 eV/Å. A learned potential proposes how the ions follow a strain or a field, and directions in which it slides are pinned. That can leave one cell's modulus a fifth too high. The moduli are Voigt's averages, an upper bound. Neighbours are counted within 0.4 Å of the sum of their covalent radii but not across four-membered rings, and their means are over the atoms. The mean bond length averages each kind of bond's median. The formation energy is from the elements' crystals and molecules, whose runs had their own cutoff and k-meshes, with no correction. The electrons' responses are plain r²SCAN's. The spectrum is of independent electrons on a finer mesh, with the empty bands raised by HSE06's shift. Tauc's line is fitted where α is 100,000 to 400,000 per cm. The index is at 1550 nm, from that spectrum alone. The index leaves out the defects' absorption, below the Tauc gap or under 0.25 eV in r²SCAN. A nearly gapless cell's index can be a fifth from the others'.", "check_against_measurements": {"summary": "Against measurements on chalcogenide films and glasses, this method's mean error, and its root-mean-square error in a change, were: density 3% low and 4% (32 cases, and 1 with no value); Young's modulus 14% low and 20% (32 cases); index 7% high and 11% (18 cases); dielectric constant κ 4% high and 24% (8 cases, and 2 with no value); Tauc gap 22% low and 29% (27 cases). Over amorphous materials of all sorts, they were 1% high and 2% for 50 bond lengths, and 1% high and 13% for 53 coordination numbers. Between like materials the Tauc gap did no better than predicting no change. There were too few cases to judge dielectric constant κ. No formation energy or thermal conductivity was compared.", "properties": {"density": {"bar": "met", "least_change_taken_as_resolved": "10%"}, "Young's modulus": {"bar": "missed, with an error in a change of 20%, against a bar of 13% and 44% for predicting no change", "least_change_taken_as_resolved": "22%"}, "refractive index": {"bar": "missed, with an error in a change of 11%, against a bar of 3.5% and 22% for predicting no change", "least_change_taken_as_resolved": "13%"}, "mean bond length": {"bar": "missed, with an error in a change of 2.7% among films, against a bar of 2% and 22% for predicting no change", "least_change_taken_as_resolved": "4%"}, "mean coordination number": {"bar": "missed, with an error in a change of 13% (15% among films), against a bar of 10% and 69% for predicting no change", "least_change_taken_as_resolved": "17%"}}, "failed": {"Tauc gap, between like materials": "an error in a change of 29%, against a bar of 9% and 24% for predicting no change"}}, "atoms_in_the_cell": {"Sb": 12, "Se": 13, "Te": 75}, "density_g_per_cm3": 5.779, "youngs_modulus_gpa": 22.407, "mean_coordination": 2.44, "mean_bond_length_angstrom": 2.843, "formation_energy_ev_per_atom": 0.06, "bulk_modulus_gpa": 18.089, "shear_modulus_gpa": 8.661, "failures": [], "structure_from_the_learned_potential": {"cubic_cell_side_angstrom": 15.053, "positions_angstrom": {"Sb": [[3.445, 12.093, 11.642], [7.191, 11.762, 12.465], [4.341, 12.907, 0.38], [4.58, 8.972, 14.016], [6.727, 2.393, 4.158], [2.284, 6.443, 0.356], [13.819, 13.365, 12.201], [10.604, 3.279, 5.556], [7.787, 6.435, 5.14], [3.48, 13.845, 4.017], [10.752, 14.841, 3.288], [0.527, 12.144, 1.906]], "Se": [[13.779, 13.819, 9.543], [11.237, 12.263, 11.965], [0.466, 13.965, 3.698], [2.244, 7.682, 13.128], [5.279, 13.726, 12.556], [9.548, 8.019, 6.503], [0.272, 4.889, 13.764], [5.424, 10.236, 11.179], [0.236, 7.637, 1.677], [3.426, 11.577, 2.601], [4.062, 8.084, 1.38], [2.593, 9.88, 8.188], [2.881, 11.097, 14.112]], "Te": [[2.342, 13.271, 6.513], [1.561, 14.55, 12.492], [1.639, 3.464, 11.993], [1.961, 8.954, 4.3], [1.754, 4.554, 2.933], [15.001, 3.092, 0.495], [4.238, 1.668, 5.662], [13.207, 1.222, 12.376], [10.801, 1.246, 13.647], [7.842, 14.305, 5.84], [0.133, 10.589, 11.467], [0.595, 3.138, 6.368], [8.801, 10.464, 8.142], [0.429, 11.437, 8.888], [12.647, 5.079, 11.638], [6.95, 8.853, 3.607], [6.12, 12.656, 4.416], [12.681, 8.848, 5.332], [2.817, 8.195, 10.049], [4.628, 5.698, 12.091], [9.882, 4.821, 11.387], [3.477, 2.129, 9.833], [1.153, 7.219, 6.284], [5.849, 10.101, 5.965], [9.141, 7.648, 1.515], [10.373, 2.761, 9.498], [14.876, 10.604, 5.026], [3.738, 5.709, 4.629], [6.834, 2.275, 12.69], [8.611, 5.697, 14.658], [13.115, 12.892, 0.304], [6.605, 4.218, 10.645], [6.812, 7.288, 9.435], [4.83, 4.392, 14.513], [13.128, 6.859, 0.561], [9.567, 9.409, 12.293], [7.559, 7.592, 12.839], [13.902, 6.295, 5.084], [8.813, 0.825, 11.427], [6.617, 10.835, 0.209], [7.848, 3.547, 6.595], [13.088, 14.876, 5.77], [1.625, 14.317, 0.331], [10.884, 13.781, 9.657], [9.455, 6.595, 8.689], [1.145, 5.969, 9.575], [8.104, 12.781, 9.604], [5.475, 7.287, 6.992], [12.95, 8.17, 8.576], [9.109, 3.261, 2.2], [3.127, 2.194, 13.922], [1.113, 0.483, 9.395], [13.491, 7.768, 11.341], [12.698, 10.152, 14.765], [12.444, 0.786, 1.295], [14.362, 2.661, 8.754], [5.033, 1.398, 1.56], [12.626, 4.284, 1.463], [10.372, 5.55, 3.768], [7.858, 1.083, 0.541], [5.949, 4.931, 3.085], [4.559, 13.046, 8.191], [8.535, 13.696, 1.774], [10.754, 0.523, 7.236], [9.876, 13.133, 14.123], [11.884, 12.235, 3.28], [6.025, 0.383, 7.759], [9.809, 10.294, 0.047], [2.635, 1.931, 3.187], [13.625, 2.367, 4.561], [11.597, 10.557, 8.966], [11.901, 4.532, 7.776], [3.06, 4.344, 8.216], [9.439, 10.656, 3.231], [11.975, 11.894, 6.124]]}}, "structure_relaxed_by_dft": {"cubic_cell_side_angstrom": 15.131, "positions_angstrom": {"Sb": [[3.278, 12.038, 11.651], [7.056, 11.817, 12.357], [4.273, 13.044, 0.177], [4.633, 9.015, 14.091], [6.846, 2.488, 4.12], [2.22, 6.482, 0.512], [13.922, 13.462, 12.239], [10.62, 3.279, 5.613], [7.806, 6.664, 5.251], [3.466, 13.987, 3.981], [10.81, 14.511, 3.393], [0.753, 12.001, 2.062]], "Se": [[13.671, 13.903, 9.692], [11.237, 11.996, 11.77], [0.582, 14.094, 3.524], [2.365, 7.417, 13.214], [5.129, 13.76, 12.589], [9.6, 8.225, 6.46], [15.058, 4.773, 14.255], [5.33, 10.198, 11.246], [0.388, 8.162, 1.464], [3.425, 11.668, 2.521], [4.069, 8.145, 1.386], [2.636, 10.048, 8.479], [2.791, 11.114, 14.126]], "Te": [[2.491, 13.406, 6.549], [1.499, 14.583, 12.441], [1.304, 3.496, 12.453], [2.475, 8.858, 4.467], [1.714, 4.605, 3.26], [14.988, 3.057, 1.015], [4.325, 1.732, 5.593], [13.343, 1.259, 12.743], [10.866, 1.359, 13.912], [8.026, 14.544, 5.821], [0.18, 10.77, 11.537], [0.43, 3.08, 6.195], [8.492, 10.656, 7.79], [0.419, 11.49, 8.913], [12.58, 5.495, 11.712], [7.014, 9.02, 3.602], [6.264, 12.93, 4.317], [13.279, 8.89, 5.146], [2.515, 8.203, 10.286], [4.476, 5.591, 12.165], [9.8, 4.976, 11.304], [3.464, 2.194, 9.874], [1.526, 7.453, 6.687], [6.014, 10.447, 6.051], [9.028, 7.677, 1.441], [10.528, 2.815, 9.616], [0.39, 10.641, 4.952], [3.896, 5.744, 4.807], [6.954, 2.237, 12.877], [8.351, 5.638, 14.78], [13.024, 12.684, 0.414], [6.634, 4.094, 10.785], [6.81, 7.265, 9.519], [4.872, 4.27, 14.566], [13.188, 7.279, 0.925], [9.348, 9.275, 12.209], [7.295, 7.476, 12.873], [14.601, 6.376, 5.157], [9.051, 0.89, 11.596], [6.56, 10.914, 0.192], [7.922, 3.581, 6.638], [13.044, 14.819, 5.827], [1.432, 14.319, 0.191], [10.84, 13.62, 9.722], [9.506, 6.753, 8.692], [1.087, 5.909, 9.53], [7.907, 12.848, 9.571], [5.507, 7.551, 7.094], [13.174, 8.249, 8.471], [9.229, 3.369, 2.233], [3.009, 2.176, 14.209], [1.166, 0.617, 9.359], [13.045, 8.161, 11.317], [12.835, 10.1, 14.529], [12.404, 0.591, 1.427], [14.355, 2.661, 8.663], [5.292, 1.316, 1.472], [13.028, 4.787, 2.314], [10.313, 5.559, 3.779], [8.045, 0.882, 0.571], [5.96, 5.029, 3.092], [4.77, 13.299, 8.149], [8.734, 13.478, 1.599], [10.779, 0.555, 7.292], [9.925, 13.013, 13.912], [12.146, 11.987, 3.147], [6.211, 0.602, 7.72], [9.694, 10.244, 14.885], [2.818, 2.066, 3.114], [13.597, 2.169, 4.37], [11.56, 10.577, 8.703], [11.964, 4.6, 7.751], [3.005, 4.308, 8.165], [9.559, 10.425, 3.224], [12.315, 11.787, 6.239]]}}, "run_times": ["melt and quench on a learned NEP in LAMMPS, and an anneal on PET-MAD-S 1.6, 6 runs (100 atoms): 908 to 1,700 s each on 4 vCPUs (AMD EPYC).", "r²SCAN+rVV10 relaxation in VASP, 6 runs (100 atoms): 1,163 to 5,434 s each on 16 vCPUs (AMD EPYC, Intel Xeon).", "a step, with no result, 4 runs: 76 to 154 s each on 16 vCPUs (AMD EPYC, Intel Xeon).", "r²SCAN+rVV10 elastic constants in VASP, 5 runs (100 atoms): 1,335 to 2,612 s each on 16 vCPUs (AMD EPYC, Intel Xeon).", "HSE06 levels in VASP, 4 runs (100 atoms): 232 to 346 s each on 16 vCPUs (AMD EPYC, Intel Xeon).", "r²SCAN optical spectrum in VASP, 4 runs (100 atoms): 470 to 574 s each on 16 vCPUs (AMD EPYC).", "r²SCAN+rVV10 elastic constants in VASP, with no result: 269 s on 16 vCPUs (Intel Xeon)."]}